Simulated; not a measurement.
{"material": "amorphous SiO₂/largely crystalline HfO₂ with an oxide layer of 75% V and 25% Nb", "family": "dipole layers between amorphous silica and largely crystalline hafnia", "design": {"dopant": "V", "codopant": "Nb", "share": 25}, "added_cations_1e14_per_cm2": {"Nb": 1.81, "V": 5.44}, "method": "Learned potentials made this structure. NEP89 quenched the two films, and PET-MAD relaxed them, and then, with every mass set to 25 u, melted the middle of the stack at 5000 K, held it at 3200 K for 4.5 ps, cooled it to 1400 K in 9 ps and then to 100 K, and relaxed it. r²SCAN at 500 eV (PAW, Γ point, dipole correction) then relaxed it for up to 12 steps, towards 0.12 eV/Å. Atoms tagged 0 stayed where the potentials put them, and those tagged 2 moved as one body. The undoped stacks' and crystalline oxides' values were calculated beforehand in the DFT code, with the same PAW files. A threshold shift is the vacuum step of a blank, which is the same stack with a layer of HfO₂, less this stack's.", "check_against_measurements": "This method missed its check: for six elements, differences between mean shifts were 0.32 V off, where 0.25 was allowed and predicting no change gives 0.44. That supports a large change's direction, and not its size. The other quantities are unchecked. No measured shift was compared for Nb. No measured shift was compared for V.", "limits": "There is no silicon channel, gate metal or fixed charge, and the layer was put at the interface by hand. The potentials have no explicit long-range electrostatics. PET-MAD's energies favour large dipoles more than r²SCAN's do, so it probably exaggerates differences between layers. The slab's free faces can set its gap. The melt's height is fixed by an assumed volume for each oxide, which the added thickness mostly repeats.", "note": "This is one small glass. Its step scatters from glass to glass by 0.6 to 1.2 V, depending on the layer, so only the mean of many is a prediction. A state's shares are as the DFT code divides it among the atoms, and another division would give other shares.", "zero_of_the_shifts": "The blank only adds HfO₂ to HfO₂, which should shift nothing, yet its vacuum step lies 0.26 ± 0.05 V from that of the stack with no layer, for an unknown cause. So the zero of these shifts is unsure by about that much, and those from the blank were mostly more negative than the measured ones.", "threshold_shift_of_all_cells_V": {"mean": -0.271, "standard_error": 0.072, "cells": 125, "mean_from_the_stack_with_no_layer": -0.012}, "r2SCAN": {"vacuum_step_hafnia_less_silica_eV": -1.402, "slab_gap_eV": 2.058, "highest_filled_state_shares": {"O": 0.94, "Si": 0.0, "Hf": 0.05, "V": 0.0, "Nb": 0.0}, "lowest_empty_state_shares": {"O": 0.25, "Si": 0.0, "Hf": 0.01, "V": 0.69, "Nb": 0.05}, "threshold_shift_V": -0.142, "largest_force_left_eV_per_angstrom": 0.12, "dopants": {"Nb": {"effective_coordination_number": 4.81, "oxygen_bond_angstrom": 1.922, "share_of_its_oxygens_on_Si": 0.18, "share_of_its_oxygens_on_Hf": 0.55}, "V": {"effective_coordination_number": 3.87, "oxygen_bond_angstrom": 1.733, "share_of_its_oxygens_on_Si": 0.17, "share_of_its_oxygens_on_Hf": 0.62}}, "Si_O_Si_bridges": 42, "oxygens_on_one_Si": 12, "O_O_bonds": 0}, "structure_from_the_learned_potentials": {"cell_angstrom": [10.5, 10.5, 30.0], "elements": "O Si Si Si O O O Si O O O O O O O Si O O Si Si O O Si O O Si O O Si O Si O Si O Si O O O Si O O O O O Si Si O O O Si O O O O Si O O Si O O O O O Si O Si O Si Si Si O O O O O Hf O Hf O O Hf Hf Hf Hf Hf O O O Hf O O O O Hf O Hf O O O O O O O O O O O O O Hf O Hf Hf O Hf Hf O O O O Hf Hf O O O Hf O O Hf O Hf Hf Hf O O O Hf O O O O Hf O O O O V O V V O O O V V Nb O O O O O Nb O O O O O O O O O V", "tags": "1110101001101010110001001000111010000111111011110110101010000101001110101111211111112121212222212212122212221221222111112111222111222211221221211111111111111111111111111111", "positions_angstrom": [[9.757, 7.861, 19.085], [7.098, 8.35, 10.364], [2.011, 8.245, 11.515], [6.634, 8.382, 7.5], [8.632, 2.342, 17.077], [3.826, 2.789, 8.815], [8.725, 8.438, 10.439], [9.465, 2.589, 8.268], [0.504, 2.255, 7.804], [6.88, 2.071, 10.926], [0.875, 8.473, 10.356], [0.215, 10.23, 7.761], [7.687, 0.818, 14.485], [9.564, 5.928, 6.08], [9.042, 1.53, 12.259], [0.152, 10.073, 6.126], [8.549, 6.011, 13.262], [4.267, 5.834, 10.288], [8.408, 1.641, 5.831], [4.251, 2.934, 7.275], [5.741, 6.997, 7.502], [6.976, 2.741, 18.87], [5.97, 5.375, 7.423], [7.142, 5.053, 6.359], [5.86, 4.318, 11.426], [5.689, 0.572, 6.093], [8.088, 7.968, 6.957], [10.138, 7.206, 8.391], [9.483, 5.269, 12.141], [3.454, 9.014, 11.344], [5.846, 5.425, 10.26], [8.391, 1.663, 7.466], [3.001, 2.536, 10.18], [6.766, 9.087, 8.942], [2.854, 0.858, 6.139], [1.548, 0.157, 5.466], [4.211, 0.313, 5.423], [1.778, 1.44, 9.886], [10.047, 7.58, 9.998], [3.348, 6.16, 18.299], [9.308, 2.233, 9.812], [6.737, 6.76, 10.486], [0.253, 4.651, 13.023], [4.683, 4.481, 6.976], [2.396, 1.419, 15.395], [4.8, 9.119, 12.304], [9.667, 2.582, 14.546], [6.2, 9.116, 11.464], [3.076, 2.492, 6.214], [0.921, 9.558, 14.218], [9.966, 6.23, 10.937], [6.43, 4.784, 8.858], [1.393, 8.754, 12.911], [9.149, 4.119, 7.871], [9.075, 1.188, 13.826], [2.651, 0.53, 7.749], [4.882, 10.329, 13.346], [9.586, 7.378, 6.857], [9.504, 0.503, 5.432], [8.792, 3.213, 5.432], [6.974, 1.133, 5.242], [4.195, 2.095, 11.212], [6.045, 9.573, 6.587], [5.614, 2.728, 11.733], [5.433, 1.809, 7.129], [8.686, 4.574, 6.377], [8.643, 4.035, 11.543], [8.43, 2.478, 11.133], [3.143, 5.36, 11.394], [1.196, 0.878, 8.383], [0.29, 8.534, 15.255], [10.424, 8.464, 5.96], [6.158, 6.308, 14.979], [2.464, 3.97, 10.826], [1.449, 2.602, 21.219], [8.361, 1.069, 19.131], [10.136, 1.157, 22.943], [3.151, 3.137, 20.195], [9.637, 5.379, 20.478], [8.39, 10.31, 20.643], [5.694, 1.092, 14.663], [10.28, 3.502, 20.599], [1.015, 0.677, 18.396], [6.737, 9.103, 20.611], [6.636, 4.936, 24.331], [3.503, 3.353, 18.044], [4.888, 8.888, 24.696], [6.887, 5.49, 20.196], [4.888, 7.52, 23.225], [4.846, 2.374, 21.098], [3.132, 3.686, 22.745], [6.636, 6.404, 22.937], [10.14, 3.686, 22.748], [10.136, 4.935, 24.334], [3.134, 1.157, 22.94], [10.027, 8.469, 17.053], [4.884, 3.639, 24.696], [1.389, 8.885, 24.697], [3.934, 1.815, 15.6], [10.135, 6.405, 22.941], [5.115, 7.56, 21.025], [1.388, 3.638, 24.708], [1.386, 0.828, 24.758], [8.386, 0.831, 24.757], [0.694, 9.996, 20.295], [8.383, 6.083, 24.755], [6.643, 3.684, 22.748], [4.887, 0.829, 24.75], [8.473, 7.741, 21.152], [4.887, 2.27, 23.224], [6.644, 8.933, 22.742], [2.866, 7.975, 17.465], [1.386, 7.52, 23.222], [1.385, 6.082, 24.755], [8.387, 7.522, 23.223], [1.909, 4.995, 17.554], [5.683, 4.8, 17.606], [1.081, 6.809, 17.359], [5.027, 7.955, 17.601], [6.12, 2.71, 16.296], [10.136, 10.182, 24.328], [3.252, 9.954, 20.727], [5.695, 10.119, 16.193], [8.886, 6.748, 15.934], [3.138, 6.406, 22.941], [6.639, 10.185, 24.327], [10.138, 8.934, 22.741], [8.357, 2.663, 21.006], [6.392, 3.597, 20.643], [10.18, 2.037, 19.204], [1.386, 2.273, 23.232], [8.388, 2.274, 23.23], [3.136, 10.181, 24.327], [8.392, 3.64, 24.706], [4.731, 7.697, 13.134], [2.157, 6.63, 11.501], [3.135, 4.934, 24.332], [6.64, 1.156, 22.937], [7.92, 4.367, 15.537], [4.888, 6.082, 24.758], [8.39, 8.888, 24.698], [5.148, 6.496, 19.359], [3.136, 8.933, 22.74], [9.624, 10.379, 17.947], [10.242, 0.112, 13.926], [1.384, 4.228, 19.291], [7.564, 3.518, 17.228], [7.913, 8.776, 16.773], [6.386, 9.15, 17.356], [10.267, 8.641, 20.75], [1.027, 7.626, 21.092], [3.279, 7.349, 15.462], [3.189, 8.676, 19.328], [4.679, 3.708, 16.808], [7.908, 5.923, 14.924], [4.347, 6.356, 14.376], [2.746, 1.108, 19.57], [5.728, 2.547, 13.31], [3.656, 5.21, 12.965], [1.822, 2.484, 14.214], [3.747, 4.724, 15.785], [8.477, 6.325, 19.429], [0.793, 4.405, 15.847], [8.408, 4.999, 18.057], [1.409, 9.404, 17.494], [2.187, 10.424, 14.8], [1.532, 1.654, 16.739], [6.954, 7.674, 19.071], [4.554, 4.668, 20.188], [6.712, 10.276, 18.69], [5.112, 10.239, 20.869], [0.531, 3.594, 14.408]]}, "structure_after_r2SCAN": {"cell_angstrom": [10.5, 10.5, 30.0], "elements": "O Si Si Si O O O Si O O O O O O O Si O O Si Si O O Si O O Si O O Si O Si O Si O Si O O O Si O O O O O Si Si O O O Si O O O O Si O O Si O O O O O Si O Si O Si Si Si O O O O O Hf O Hf O O Hf Hf Hf Hf Hf O O O Hf O O O O Hf O Hf O O O O O O O O O O O O O Hf O Hf Hf O Hf Hf O O O O Hf Hf O O O Hf O O Hf O Hf Hf Hf O O O Hf O O O O Hf O O O O V O V V O O O V V Nb O O O O O Nb O O O O O O O O O V", "tags": "1110101001101010110001001000111010000111111011110110101010000101001110101111211111112121212222212212122212221221222111112111222111222211221221211111111111111111111111111111", "positions_angstrom": [[9.797, 7.35, 18.883], [7.11, 8.313, 10.345], [2.04, 8.108, 11.417], [6.634, 8.382, 7.5], [8.703, 1.847, 16.799], [3.826, 2.789, 8.815], [8.732, 8.375, 10.438], [9.465, 2.589, 8.268], [0.504, 2.255, 7.804], [6.852, 2.069, 10.765], [0.886, 8.396, 10.306], [0.215, 10.23, 7.761], [7.708, 0.51, 14.367], [9.564, 5.928, 6.08], [8.917, 1.3, 12.124], [0.152, 10.073, 6.126], [8.679, 5.836, 13.313], [4.265, 5.721, 10.253], [8.408, 1.641, 5.831], [4.251, 2.934, 7.275], [5.741, 6.997, 7.502], [7.044, 2.172, 18.655], [5.97, 5.375, 7.423], [7.142, 5.053, 6.359], [5.899, 4.283, 11.452], [5.689, 0.572, 6.093], [8.088, 7.968, 6.957], [10.138, 7.206, 8.391], [9.55, 5.131, 12.116], [3.499, 8.825, 11.229], [5.853, 5.38, 10.269], [8.391, 1.663, 7.466], [2.992, 2.478, 10.156], [6.766, 9.087, 8.942], [2.854, 0.858, 6.139], [1.548, 0.157, 5.466], [4.211, 0.313, 5.423], [1.778, 1.377, 9.888], [10.045, 7.515, 9.995], [3.41, 5.688, 18.143], [9.35, 2.192, 9.796], [6.715, 6.733, 10.483], [0.357, 4.469, 12.903], [4.683, 4.481, 6.976], [2.406, 1.146, 15.28], [4.802, 8.937, 12.236], [9.667, 2.375, 14.332], [6.228, 9.066, 11.46], [3.076, 2.492, 6.214], [0.907, 9.338, 14.11], [9.95, 6.152, 10.925], [6.43, 4.784, 8.858], [1.456, 8.57, 12.826], [9.149, 4.119, 7.871], [9.066, 0.947, 13.678], [2.651, 0.53, 7.749], [4.775, 10.147, 13.27], [9.586, 7.378, 6.857], [9.504, 0.503, 5.432], [8.792, 3.213, 5.432], [6.974, 1.133, 5.242], [4.187, 2.079, 11.197], [6.045, 9.573, 6.587], [5.633, 2.671, 11.675], [5.433, 1.809, 7.129], [8.686, 4.574, 6.377], [8.665, 3.91, 11.556], [8.407, 2.382, 11.074], [3.116, 5.242, 11.321], [1.196, 0.878, 8.383], [0.188, 8.275, 15.053], [10.424, 8.464, 5.96], [6.231, 6.063, 14.904], [2.398, 3.889, 10.761], [1.478, 1.985, 20.996], [8.406, 0.503, 18.995], [10.18, 0.515, 22.715], [3.191, 2.592, 20.021], [9.713, 4.832, 20.27], [8.46, 9.675, 20.445], [5.734, 0.842, 14.527], [10.325, 2.947, 20.397], [1.072, 0.209, 18.211], [6.774, 8.483, 20.391], [6.68, 4.294, 24.103], [3.547, 2.944, 17.852], [4.932, 8.246, 24.468], [6.993, 4.883, 19.979], [4.932, 6.878, 22.997], [4.89, 1.775, 20.87], [3.176, 3.043, 22.518], [6.68, 5.762, 22.709], [10.184, 3.043, 22.52], [10.18, 4.292, 24.106], [3.178, 0.514, 22.712], [10.022, 8.041, 16.867], [4.927, 2.996, 24.468], [1.433, 8.242, 24.469], [3.947, 1.565, 15.458], [10.179, 5.762, 22.713], [5.203, 6.937, 20.795], [1.432, 2.996, 24.48], [1.429, 0.185, 24.53], [8.43, 0.189, 24.529], [0.744, 9.461, 20.117], [8.426, 5.44, 24.527], [6.687, 3.041, 22.52], [4.931, 0.187, 24.522], [8.51, 7.123, 20.93], [4.931, 1.628, 22.996], [6.688, 8.291, 22.514], [2.893, 7.534, 17.363], [1.429, 6.877, 22.995], [1.429, 5.439, 24.527], [8.431, 6.879, 22.995], [1.942, 4.543, 17.448], [5.771, 4.352, 17.471], [1.152, 6.367, 17.208], [5.057, 7.573, 17.453], [6.162, 2.314, 16.117], [10.18, 9.539, 24.1], [3.291, 9.479, 20.588], [5.654, 9.812, 16.02], [8.925, 6.314, 16.071], [3.182, 5.763, 22.713], [6.682, 9.542, 24.099], [10.182, 8.292, 22.513], [8.397, 2.035, 20.798], [6.437, 3.013, 20.43], [10.2, 1.53, 18.984], [1.429, 1.63, 23.004], [8.432, 1.632, 23.002], [3.179, 9.539, 24.099], [8.435, 2.997, 24.479], [4.798, 7.498, 13.038], [2.133, 6.499, 11.405], [3.179, 4.291, 24.104], [6.684, 0.513, 22.71], [7.911, 4.03, 15.393], [4.932, 5.439, 24.53], [8.434, 8.246, 24.47], [5.246, 5.89, 19.124], [3.179, 8.291, 22.512], [9.657, 9.891, 17.779], [10.29, -0.067, 13.746], [1.451, 3.728, 19.172], [7.644, 3.001, 17.062], [7.888, 8.433, 16.516], [6.362, 8.773, 17.112], [10.312, 8.09, 20.532], [1.048, 7.039, 20.857], [3.314, 7.05, 15.328], [3.169, 8.187, 19.226], [4.712, 3.318, 16.618], [7.958, 5.613, 14.919], [4.418, 6.121, 14.253], [2.819, 0.599, 19.342], [5.82, 2.354, 13.224], [3.635, 5.03, 12.872], [1.833, 2.184, 14.077], [3.869, 4.402, 15.608], [8.551, 5.769, 19.206], [0.825, 4.07, 15.71], [8.546, 4.362, 17.89], [1.454, 8.966, 17.297], [2.178, 10.138, 14.752], [1.557, 1.354, 16.641], [7.034, 7.07, 18.828], [4.635, 4.096, 20.011], [6.732, 9.757, 18.536], [5.161, 9.623, 20.722], [0.57, 3.334, 14.24]]}, "run_times": ["melt and quench of 2 cells with the learned potential PET-MAD, 64 runs (172 atoms): 3,737 to 7,446 s each on 4 vCPUs (AMD EPYC, Intel Xeon).", "r²SCAN relaxation, 128 runs (172 atoms): 113 to 1,363 s each on 16 vCPUs (AMD EPYC, Intel Xeon).", "HSE06 single point, 4 runs (172 atoms): 660 to 1,230 s each on 16 vCPUs (AMD EPYC, Intel Xeon)."]}